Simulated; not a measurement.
{"formula": "CaNi0.5Co1.5Ge2", "space_group": "I4/mmm", "property": "random alloy", "of": {"alloy": "Ca(Ni1-xCox)2Ge2", "x": 0.75}, "method": {"name": "r²SCAN on a special quasirandom cell of 50 atoms, at 0 K and without the entropy of mixing", "program": "The DFT code, and icet 4.0 for the arrangement", "known_error": "We have no test on such alloys, and in our tests on eight alloys of two metals, the mixing energy missed the measured or fitted one by 17 meV per atom on average, and by 48 in Cu–Au."}, "notes": ["In our tests on metals, r²SCAN made strong magnets' moments 14% too large on average, and gave moments to many that have no magnetic order, which can also shift a mixing energy.", "The distances are means over each shared site's 4 nearest atoms.", "r²SCAN puts the magnetic metals Cr, Fe and Co too low in energy beside many of their compounds, so one that has been made can seem unstable, most of all where that element is among its competing phases. In our tests, the formation energies of CoSb, Co₂P, Zr₂Co, HfCo₂, FeGe, FeSi and Cr₃Si lay about 0.1 to 0.2 eV per atom above measured ones, but those of Pt's alloys with Cr or Fe (CrPt₃, FePt, FePt₃ and Fe₃Pt) lay about as far below."], "structure": {"cell": {"a": 3.991, "c": 10.166}, "sites": [["Ca", "2a", 0, 0, 0], [{"Ni": 0.25, "Co": 0.75}, "4d", 0, 0.5, 0.25], ["Ge", "4e", 0, 0, 0.3678]], "relaxed_in": "r²SCAN", "starting_structure": "one between the relaxed CaNi2Ge2 and CaCo2Ge2, both begun in the structure of CaNi2Ge2, which is a calculated one from the Materials Project"}, "values": {"mixing_energy_meV_per_atom": 2.1, "interaction_parameter_eV_per_shared_site": 0.027, "formation_energy_eV_per_atom": -0.437, "net_spin_moment_μB_per_atom": null, "mean_sizes_of_spin_moments_in_atomic_spheres_μB": {"Co": 0.78, "Ni": 0.19}, "density_g_per_cm3": 6.22, "volume_Å3_per_atom": 16.19, "volume_above_vegards_law_percent": 0.6, "mean_nearest_neighbour_distances_Å": {"Ni–Ge": 2.34, "Co–Ge": 2.32}}, "ground_state": {"method": "r²SCAN", "program": "dft", "energy_above_hull_meV_per_atom": 2}, "notes_on_the_results": {"notes": ["The mixing energy takes the end members on the cell's own k-points, and would be 2.1 meV per atom with them on their usual meshes. In our tests on small cells of metals, the k-points left errors of up to 4 meV per atom in the mixing energy.", "The cell's spins were started in the antiferromagnetic order that was found for CaCo2Ge2. No other start was tried, so a lower state may exist, and a real alloy's spins may be disordered. The mixing energy is taken from each end member's own lowest state, which for CaNi2Ge2 has no moments.", "Of its spins, 2 of the 15 on Co ended reversed.", "The cell's net moment of 0.07 μB per atom doesn't count as a value, since it depends on how this one arrangement shares the atoms between the two directions of spin.", "The structure is the supercell's average, in CaNi2Ge2's symmetry, and the atoms lie up to 0.03 Å from its sites. A learned potential took the relaxation's first steps, and DFT finished it.", "The formation energy is relative to fcc Ca, ferromagnetic fcc Co (lower in r²SCAN than its usual form), ferromagnetic fcc Ni and diamond Ge."]}, "run_times": {"this_property": ["r²SCAN single point, 12 runs: from 5 s (5 atoms, 400 k-points, light settings) to 21 s (5 atoms, 400 k-points, spin-polarised, light settings) on 4 vCPUs, summing to 1.9 min.", "r²SCAN relaxation, 3 runs (5 atoms, 5 steps): from 11 s to 47 s (both of those: 512 k-points, spin-polarised) on 4 vCPUs, summing to 70 s.", "r²SCAN single point with band energies (5 atoms, 512 k-points, bands at 284 k-points): 12 s on 4 vCPUs (AMD EPYC 9R45).", "The learned potential PET-OMat, first guess at the structure, which DFT may not use (5 atoms): 6 s on 4 vCPUs (AMD EPYC).", "r²SCAN single point, 13 runs: from 5 s (5 atoms, 392 k-points, light settings) to 21 s (10 atoms, 200 k-points, spin-polarised, light settings) on 4 vCPUs (AMD EPYC), summing to 2.6 min.", "r²SCAN single point, 6 runs: from 11 s (10 atoms, 288 k-points, spin-polarised, light settings) to 10 min (50 atoms, 120 k-points, spin-polarised) on 16 vCPUs (AMD EPYC), summing to 12 min.", "r²SCAN relaxation, 3 runs (5 atoms, 5 steps): from 10 s (512 k-points) to 18 s (1,125 k-points) on 4 vCPUs (AMD EPYC), summing to 41 s.", "r²SCAN relaxation, 2 runs (spin-polarised): 20 s (10 atoms, 600 k-points, 6 steps) and 14 min (50 atoms, 60 k-points, 7 steps) on 16 vCPUs (AMD EPYC).", "r²SCAN single point with band energies (10 atoms, 600 k-points, bands at 149 k-points, spin-polarised): 21 s on 16 vCPUs (AMD EPYC).", "The learned potential PET-OMat, relaxations of the shaken end members, with the choice of their supercell (50 atoms): 23 s on 4 vCPUs (AMD EPYC).", "icet and the learned potential PET-OMat, search for a special quasirandom structure, and its relaxation to start DFT from (50 atoms): 26 s on 4 vCPUs (AMD EPYC).", "Together these used 7.6 vCPU-hours.", "Its runs, timed or not, include those on its pure end members."]}}